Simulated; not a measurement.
{"formula": "AgPdAsO6", "space_group": "P-31c", "property": "effective masses", "method": {"name": "r²SCAN without spin–orbit coupling or phonons, as the bare bands' conductivity masses, averaged over each edge's carriers at 300 K", "program": "The DFT code and BoltzTraP2 26.3.1", "known_error": "We have no test on magnets, whose masses depend strongly on the functional."}, "notes": ["A carrier's mass is the harmonic mean over directions.", "The distance to the next band is the least at one k-point, among the states within 0.1 eV of the edge.", "The moments are held in their order, which a real crystal may have lost at 300 K. Another order, even of nearly the same energy, can halve or double a heavy mass.", "Coordinates of k are in the reciprocal axes of the conventional cell.", "The remaining notes are on the crystal's structure and ground state.", "r²SCAN can choose the wrong magnetic order, or give one to a crystal that really has none."], "caution": "Some of these results are doubtful; see the notes after them.", "structure": {"cell": {"a": 5.002, "c": 9.12}, "sites": [["Ag", "2b", 0, 0, 0], ["Pd", "2c", "1/3", "2/3", 0.25], ["As", "2d", "2/3", "1/3", 0.25], ["O", "12i", 0.0197, 0.3772, 0.6353]], "relaxed_in": "r²SCAN", "starting_structure": "a calculated one from the Alexandria database"}, "values": {"electron_mass_mₑ": 1.9, "electron_masses_by_direction_mₑ": {"in the ab plane": 1.9, "along c": 1.8}, "electron_density_of_states_mass_mₑ": 6.8, "effective_density_of_conduction_states_at_300_K_per_cm3": 4.4e+20, "conduction_bottom_at": "near k = (0.52, −0.1, 0.09)", "distance_to_the_next_conduction_band_of_its_spin_eV": 0.0, "hole_mass_mₑ": 2.2, "hole_masses_by_direction_mₑ": {"in the ab plane": 2.3, "along c": 2.1}, "hole_density_of_states_mass_mₑ": 5.3, "effective_density_of_valence_states_at_300_K_per_cm3": 3.1e+20, "valence_top_at": "L", "distance_to_the_next_valence_band_of_its_spin_eV": 0.1}, "ground_state": {"method": "r²SCAN", "program": "dft", "energy_above_hull_meV_per_atom": 92, "magnetic_order": "antiferromagnetic", "kind_of_order_is_decided_in_this_method": false}, "notes_on_the_results": {"notes": ["HSE06 puts the conduction bottom at L, so the electrons' masses may differ from these.", "The gap of these bands, 0.23 eV, is well under HSE06's, 1.11, so their edges may be other states than the real ones, or have other shapes.", "The remaining notes are on the crystal's structure and ground state.", "The magnetic order is undecided, since the states that were compared may fill their orbitals differently.", "Without a U, the gap in r²SCAN of a compound with moments on an open d shell can be several times too narrow."]}, "run_times": {"this_property": ["r²SCAN single point with band energies, 6 runs (18 atoms, 256 k-points, spin-polarised): from 14 s (bands at 1 k-point) to 46 s (bands at 320 k-points) on 16 vCPUs (AMD EPYC), summing to 2.8 min.", "BoltzTraP2, band interpolation and Boltzmann transport (18 atoms, 14 bands, 552 irreducible k-points): 12 s on 4 vCPUs (AMD EPYC).", "Together these used 46 vCPU-minutes."]}}